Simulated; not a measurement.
{"property": "formation energy and charge levels of a defect in a 2D semiconductor or insulator", "host": "monolayer HfS₂ (1T)", "formula": "HfS2", "defect": "an adatom of Na", "symbol": "Na_ad", "series": ["Adatoms on monolayer HfS₂, with what is put in changing", "Monolayers with Na as an adatom, with the host changing"], "method": "Plane-wave PAW DFT in our DFT code, on a free-standing monolayer that repeats only in its plane, with no symmetry and no vibrations. r²SCAN+rVV10 made 68 rough relaxations in a cell of 36 sites at one k-point, from different sites, remade bonds, random moves and net spins, and from the lowest neutral shapes among 120 relaxations in the learned potential PET-MAD and in another. r²SCAN+rVV10 relaxed the lowest few at each charge in the main cell of 108 sites at Γ, and HSE06, which has no dispersion here, relaxed the lowest few of those, and each charge's shape at the next. r²SCAN+rVV10 also tried HSE06's lowest. rev-vdW-DF2 relaxed only r²SCAN+rVV10's lowest, or failing that HSE06's. Each of these three functionals has its own lattice, which is held. Forces were brought under 0.025 eV/Å. The charges from −2 to +2 were tried. The screened hybrid is a single point on HSE06's structure. It is r²SCAN with a share of exact exchange that follows the sheet's calculated screening, from 10% at short range to 100% at long range. Spin–orbit coupling is only in the values that name it, which are single points with any moment along the normal. Each listed charge's lowest state in the main cell was tested by our DFT code's search for lower electronic states. A charged cell is corrected to a lone defect by our own form of the dielectric-slab correction (after Komsa and others, Phys. Rev. X 4, 031044), with r²SCAN+rVV10's static polarisabilities and the far atoms' potentials.", "lab_check_and_known_error": "This kind missed its lab check for levels, sites and ionisation energies, and passed it for the type of doping. The levels were measured by tunnelling in Mo and W dichalcogenides on substrates, while these sheets are free, and are themselves uncertain by 0.1 to 0.35 eV. With spin–orbit shifts added, HSE06's one-electron levels missed 21 measured depths by 0.30 eV on average (14% of the gap, against a mark of 10%), mostly by being shallower, and ordered 87% of clearly different pairs rightly. Its charge transition levels missed 12 by 0.29 eV (15%), the screened hybrid's by 0.27 (14%), and both ordered only 55% rightly. HSE06 had the measured type of doping in 24 of 26 cases, and the site, shape or spin in 10 of 14, some of them measured on thicker crystals, and two hosts' ionisation energies missed by 3% on average. Before doubtful measurements were set aside those were 25 of 29, 10 of 15 and, for three hosts, 6%. No formation energy was checked against a measurement. In r²SCAN+rVV10, and mostly in Mo and W dichalcogenides, a cell about twice as large moved formation energies and levels by 0.02 eV on average (under 1% of the mean energy or gap), though a shallow carrier's can move by 0.2. In that functional VASP repeated 49 formation energies to 0.02 eV on average (0.7% of their mean size), and 99 levels to under 0.01 eV (0.3% of the gap). In 59 cases from across this kind, a search with three times the starts found an HSE06 state that was over 0.1 eV lower (4% of a typical gap) at 10 of 195 charges, by up to 0.85 eV, though at none in a Mo or W dichalcogenide.", "definitions": "A defect counts as named while its guests stay near their sites and no other atom leaves its own by most of a bond. Other defects of the same atoms, such as swaps, weren't searched in full. Charge transition levels are thermodynamic, between the lowest shapes and spins found at each charge, and include the weakly screened energy of charging a sheet in vacuum. Of the band gaps, only the screened hybrid's and G₀W₀'s have that energy too, so a level just beyond another method's edge (a negative depth) can be inside a free sheet's gap. The screened hybrid's depths can be a few tenths of an eV too large, as its gap is mostly wider than G₀W₀'s and lacks spin–orbit coupling. A substrate or a dielectric would narrow the gap, and make donors and acceptors shallower. A carrier spreads over the cell if its mean weight on the outer half of the atoms is over 60% of that on all. A charge that is only such a carrier isn't counted, and a method that doesn't hold a charge has no value for its levels. A defect that is positive at mid-gap acts as a donor, and one that is negative as an acceptor, while a neutral one may still be a deep trap. There two charges are given where a level lies within 0.1 eV, and a neutral defect's spread carrier counts as given up. The screening length is 2π times the in-plane polarisability. One-electron levels are Kohn–Sham eigenvalues above that method's valence band, aligned by the far atoms with no charge correction. They're among the ten bands on either side of the last filled one, less those that spread over the cell. Without spin or spin–orbit coupling each holds two electrons. HSE06's solid reservoirs have r²SCAN+rVV10's cells, which are scaled to its own minimum unless they hold layers, chains or molecules. In a limit that is rich in one of the host's elements, the monolayer sets the other's, and no further compound is considered. A method in which the monolayer is unstable against its elements has no such limits. Heights count from the bent sheet, and nearest atoms are in Å from the defect's middle, with z along the normal. Moments are Hirshfeld's. A small v is a vacancy.", "notes": ["At the charge +2, r²SCAN+rVV10 didn't hold a further hole at the defect.", "At the charge -1, r²SCAN+rVV10 didn't hold a further electron at the defect.", "At the charge -2, r²SCAN+rVV10 didn't hold a further electron at the defect."], "host_values": {"lattice_constants_Å": {"HSE06": [3.649], "r²SCAN+rVV10": [3.633], "rev-vdW-DF2": [3.629]}, "bonds_in_HSE06_Å": {"Hf–S": [2.55]}, "band_gap_eV": {"HSE06": 2.18, "screened hybrid": 3.05, "r²SCAN+rVV10": 1.63, "rev-vdW-DF2": 1.22, "r²SCAN+rVV10 with spin–orbit coupling": 1.56, "G₀W₀ from r²SCAN, on HSE06's structure": 3.04}, "valence_band_from_the_vacuum_eV": {"HSE06": -7.06, "screened hybrid": -7.5, "r²SCAN+rVV10": -6.71, "rev-vdW-DF2": -6.52, "r²SCAN+rVV10 with spin–orbit coupling": -6.64}, "static_screening_length_in_r²SCAN+rVV10_Å": 101.8, "carriers_trapped_by_the_perfect_sheet": {"about": "In the same cells and methods, the sheet with no defect was searched for a pair of holes or of electrons that traps itself, from joined atoms and broken bonds, and in HSE06 for a single carrier, from a few distortions. A positive depth means that they are lower trapped than in the band, and a negative one that the state is metastable. No barrier to trapping was calculated, and none of this was checked against a measurement.", "states": [{"carriers": "two holes", "structure_in_HSE06": "Of the host's atoms, these have drawn together: S–S from 3.65 to 2.09 Å. Of the host's atoms, these have drawn apart: Hf–S from 2.55 to 3.66 Å (×2). The sheet bends by 0.2 Å across the cell.", "transition": "(+2/0)", "above_the_valence_band_eV": {"HSE06": -0.27, "screened hybrid": 0.06, "r²SCAN+rVV10": -0.7}}]}, "formation_energy_eV_per_formula_unit": {"HSE06": -5.32, "r²SCAN+rVV10": -5.21, "rev-vdW-DF2": -4.72}}, "formation_energy_when_neutral_eV": {"caution": "Some of these results are doubtful; see the notes after them.", "from bcc Na": {"HSE06": -1.03, "r²SCAN+rVV10": -1.32, "rev-vdW-DF2": -1.31}, "notes_on_the_results": {"caution": ["A carrier spreads over the cell, so this value depends on the cell's size. In r²SCAN+rVV10 it moves by +0.06 eV from Γ to the zone's boundary."]}}, "energy_released_as_the_free_neutral_atom_joins_the_sheet_eV": {"HSE06": 2.08, "r²SCAN+rVV10": 2.46, "rev-vdW-DF2": 2.33}, "charge_with_the_Fermi_level_at_mid_gap": {"HSE06": "+1", "screened hybrid": "+1", "r²SCAN+rVV10": "+1", "rev-vdW-DF2": "+1"}, "charges_stable_within_the_gap": {"HSE06": [1, 0], "screened hybrid": [1, 0]}, "charge_transition_levels": [{"transition": "(+1/0)", "caution": "Some of these results are doubtful; see the notes after them.", "from_the_vacuum_eV": {"HSE06": -5.13, "screened hybrid": -5.11, "r²SCAN+rVV10": -5.31, "rev-vdW-DF2": -5.51, "r²SCAN+rVV10 with spin–orbit coupling": -5.3}, "above_the_valence_band_eV": {"HSE06": 1.92, "screened hybrid": 2.39, "r²SCAN+rVV10": 1.4, "rev-vdW-DF2": 1.01, "r²SCAN+rVV10 with spin–orbit coupling": 1.34}, "below_the_conduction_band_eV": {"HSE06": 0.26, "screened hybrid": 0.67, "r²SCAN+rVV10": 0.22, "rev-vdW-DF2": 0.21, "r²SCAN+rVV10 with spin–orbit coupling": 0.22}, "notes_on_the_results": {"caution": ["A carrier spreads over the cell, so this is a shallow, band-like level whose depth is mostly set by the cell's size, above all in the screened hybrid. In r²SCAN+rVV10 it moves by +0.05 eV from Γ to the zone's boundary."]}}], "agreement_of_the_methods": "HSE06, r²SCAN+rVV10 and rev-vdW-DF2 agree on the sign of the formation energy from the elements, and span 0.29 eV, or 22% of the largest. HSE06, screened hybrid, r²SCAN+rVV10 and rev-vdW-DF2 agree on its charge at mid-gap. From the vacuum, the 4 functionals' (+1/0) levels span 0.40 eV, or 18% of HSE06's gap.", "states": [{"charge": 1, "method": "HSE06", "net_spin_μB": 0, "structure": "One Na lies 1.89 Å beyond the sheet's outer plane of atoms, in line with a site of S on the sheet's far side along the normal, with 3 S at 2.81 Å and 3 Hf at 4.01 Å.", "Bader_charges_e": ["Na +0.91"], "one_electron_levels_in_the_gap_eV": {"HSE06": [], "r²SCAN+rVV10 with spin–orbit coupling": []}, "charge_correction_eV": 0.67, "nearest_atoms": ["Na 0.00 0.00 3.25", "S 1.79 1.04 1.36", "S -0.01 -2.08 1.36", "S -1.81 1.04 1.37", "Hf 1.84 -1.07 -0.14", "Hf -0.01 2.14 -0.14", "Hf -1.86 -1.07 -0.14"], "next_states_found": [{"higher_by_eV": {"HSE06": 0.04}, "net_spin_μB": 0, "structure": "One Na lies 1.95 Å beyond the sheet's outer plane of atoms, in line with a site of Hf along the normal, with 3 S at 2.84 Å and 1 Hf at 3.55 Å."}]}, {"charge": 0, "method": "HSE06", "net_spin_μB": 1, "structure": "One Na lies 1.81 Å beyond the sheet's outer plane of atoms, in line with a site of S on the sheet's far side along the normal, with 3 S at 2.76 Å and 3 Hf at 3.93 Å.", "Bader_charges_e": ["Na +0.90"], "electrons_spread_over_the_cell": 1, "one_electron_levels_in_the_gap_eV": {"HSE06": [], "r²SCAN+rVV10 with spin–orbit coupling": []}, "nearest_atoms": ["Na 0.00 0.00 3.18", "S 1.80 1.06 1.38", "S -0.01 -2.08 1.37", "S -1.81 1.06 1.38", "Hf -1.86 -1.05 -0.12", "Hf 1.84 -1.05 -0.13", "Hf -0.01 2.15 -0.12"], "next_states_found": [{"higher_by_eV": {"HSE06": 0.03}, "net_spin_μB": 1, "structure": "One Na lies 1.88 Å beyond the sheet's outer plane of atoms, in line with a site of Hf along the normal, with 3 S at 2.79 Å and 1 Hf at 3.49 Å."}]}], "lowest_neutral_shapes_of_the_search": [{"method": "r²SCAN+rVV10, roughly, in the small cell", "above_the_lowest_eV": 0.0, "net_spin_μB": 1, "structure": "One Na lies 1.77 Å beyond the sheet's outer plane of atoms, in line with a site of S on the sheet's far side along the normal, with 3 S at 2.74 Å and 3 Hf at 3.90 Å."}, {"method": "r²SCAN+rVV10, roughly, in the small cell", "above_the_lowest_eV": 0.05, "net_spin_μB": 1, "structure": "One Na lies 1.85 Å beyond the sheet's outer plane of atoms, in line with a site of Hf along the normal, with 3 S at 2.77 Å and 1 Hf at 3.46 Å."}], "run_times": ["r²SCAN+rVV10 single point in our DFT code (36 atoms): 14 s on 4 vCPUs (AMD EPYC).", "r²SCAN+rVV10 rough relaxations of the search, up to eight in turn, in our DFT code, 14 runs (37 atoms): 42 to 8,415 s each on 4 vCPUs (AMD EPYC, Intel Xeon).", "relaxations with a learned potential, and not DFT (37 atoms): 8 s on one shared H100.", "relaxations with the learned potential PET-MAD, and not DFT (37 atoms): 55 s on 16 vCPUs (Intel Xeon).", "r²SCAN+rVV10 single point in our DFT code, 4 runs (108 to 109 atoms): 43 to 70 s each on 16 vCPUs (AMD EPYC).", "r²SCAN+rVV10 relaxation in our DFT code, 9 runs (109 atoms): 60 to 3,816 s each on 16 vCPUs (AMD EPYC, Intel Xeon).", "HSE06 single point in our DFT code (108 atoms): 17 s on one H200.", "HSE06 relaxation in our DFT code, 4 runs (109 atoms): 12 to 19 s each on one H200.", "HSE06 search for a lower electronic state in our DFT code, 2 runs (109 atoms): 39 to 46 s each on one H200.", "HSE06 search for a lower electronic state in our DFT code, 2 runs (109 atoms): 3,427 to 7,976 s each on 16 vCPUs (Intel Xeon).", "r²SCAN+rVV10 search for a lower electronic state in our DFT code, 4 runs (109 atoms): 252 to 891 s each on 16 vCPUs (AMD EPYC, Intel Xeon).", "screened hybrid single point in our DFT code (108 atoms): 38 s on one H200.", "screened hybrid single point with a search for a lower electronic state in our DFT code, 2 runs (109 atoms): 39 to 145 s each on one H200.", "rev-vdW-DF2 single point in our DFT code (108 atoms): 30 s on 16 vCPUs (AMD EPYC).", "rev-vdW-DF2 relaxation with a search for a lower electronic state in our DFT code, 2 runs (109 atoms): 83 to 134 s each on 16 vCPUs (AMD EPYC, Intel Xeon).", "r²SCAN+rVV10 spin–orbit single point in our DFT code (108 atoms): 22 s on one H100.", "r²SCAN+rVV10 spin–orbit single point with a search for a lower electronic state in our DFT code, 2 runs (109 atoms): 21 to 33 s each on one H200."]}